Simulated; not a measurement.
{"formula": "BaZn(CO3)2", "space_group": "R-3", "property": "band gap under pressure", "method": {"name": "r²SCAN, from cells of slightly less and more volume with the shape and atoms relaxed, at 0 K", "program": "dft", "known_error": "In our tests of r²SCAN on nine mostly stiff crystals without moments, the gap's dE/d ln V was on average 1.0 eV from the measured one and its dE/dP 7 meV per GPa, though a soft crystal's error per GPa can be many times that."}, "notes": ["The remaining notes are on the crystal's structure and ground state.", "The gap in r²SCAN is typically 20 to 30% too narrow, by our tests."], "caution": "Some of these results are doubtful; see the notes after them.", "values": {"gap_slope_with_pressure_meV_per_GPa": null, "gap_slope_with_log_volume_eV": null, "least_direct_gap_slope_with_log_volume_eV": 2.54, "hydrostatic_bulk_modulus_GPa": 70.2}, "structure": {"cell": {"a": 5.015, "c": 17.078}, "sites": [["Ba", "3a", 0, 0, 0], ["Zn", "3b", 0, 0, 0.5], ["C", "6c", 0, 0, 0.2378], ["O", "18f", 0.0442, 0.4673, 0.9069]], "relaxed_in": "r²SCAN", "starting_structure": "a calculated one, made by putting other elements into a structure from the Materials Project or the Crystallography Open Database and relaxing it with the learned potential PET-OMat"}, "ground_state": {"method": "r²SCAN", "program": "dft", "energy_above_hull_meV_per_atom": 25, "band_gap_eV": 4.54, "magnetic_order": "none"}, "notes_on_the_results": {"notes": ["With 2% less and more volume (steps of 0.02 in ln V), and the shape and atoms relaxed, the pressure changes by +1.45 and −1.36 GPa, which is a bulk modulus of 70.2 GPa. Each 1% of volume changes a by 0.10% and c by 0.81%.", "The r²SCAN gap changes by −36 meV when squeezed and by −22 meV when stretched. Those make no single slope, as the top of the valence bands moves to another k-point when squeezed. The squeezed side alone gives a dE/d ln V of 1.79 eV and the stretched side −1.08, and neither counts as a result.", "The least direct gap changes by −50 meV when squeezed and by +52 meV when stretched, so its dE/d ln V is 2.54 eV and its dE/dP is −36.2 meV per GPa."]}, "run_times": {"this_property": ["r²SCAN relaxation in a fixed cell, 5 runs (10 atoms, 320 k-points): from 7 s (1 step) to 11 s (5 steps) on 16 vCPUs (AMD EPYC), summing to 45 s.", "r²SCAN single point with band energies, 3 runs (10 atoms, 81 k-points): from 9 s (bands at 51 k-points) to 10 s (bands at 52 k-points) on 4 vCPUs (AMD EPYC), summing to 28 s.", "Together these used 14 vCPU-minutes."]}}